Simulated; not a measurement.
{"molecule": "Pt(CO)", "what": "The cross section and rate for the ionisation of carbonylplatinum by electrons, with its polarisability, in the gas", "formula": "COPt", "ligands": {"CO": "carbonyl"}, "about": "Each species is calculated as one molecule in vacuum, in its lowest form found. Molecules are chosen to fill series, and some have never been made.", "series": ["The ions of M(CO), in the gas", "The ions of PtL (L neutral), in the gas", "The ions of PtClₙ(CO), in the gas", "The ions of PtBrₙ(CO), in the gas", "The ions of Pt(CO)ₙ, in the gas"], "method": {"structure": "The lowest form found of the neutral, a singlet, from starts that the learned potential OrbMol-v2 proposed. It was relaxed in ωB97X-D3(BJ), in PySCF.", "cross_section": "The binary-encounter-Bethe (BEB) model of Kim and Rudd (Phys. Rev. A 50, 3954), a formula with no fitted constant, on the binding and kinetic energies of Hartree–Fock orbitals from PySCF 2.15.1. Those are in def2-TZVP. The level with the largest share (100%) of the orbital that ωB97X-D3(BJ)'s ion lacks is moved to ωB97M-V's vertical ionisation energy, as is any that lies above that, and the others keep Hartree–Fock's energies, which are often too deep. The rates depend strongly on those levels, so they're rougher than the peak. It's the total over all the ions that a collision gives, but leaves out excitation followed by autoionisation. Orbitals of like energies are listed together. Atoms beyond Ne have that basis uncontracted, and SBKJC core potentials, after Huo and Kim (Chem. Phys. Lett. 319, 576). Ionisation from those cores is left out.", "on_G₀W₀'s_levels": "The same sum, on ωB97X-D3(BJ)'s orbitals in that basis, with their binding energies from PySCF's G₀W₀ (density-fitted, by analytic continuation), and with no level moved. Each estimates a band of the photoelectron spectrum, without spin–orbit coupling, though beyond about 20 eV a real band often breaks up into satellites. Levels that DFT puts deeper than 40 eV only keep DFT's energies, and are marked so. A level's make-up is Löwdin's, in the free atoms' orbitals.", "dipole_and_polarisability": "ωB97M-V without its VV10 term, in PySCF, with all electrons in x2c-TZVPPall and diffuse functions. The polarisability is the electronic part alone, from the dipole in small static fields."}, "checks_against_measurements": ["On 1 measured peak cross section of a transition metal's compound, BEB on Hartree–Fock's levels is off by 0.30 Å² (2.0%), but that is too few to judge. BEB on G₀W₀'s levels is off by 9.7%.", "The rates, and the cross sections away from the peak, aren't checked.", "On 23 measured first photoelectron bands of transition metals' compounds (mostly closed shells), G₀W₀ is off by a mean of 0.25 eV (2.6%) and at most 0.7 eV, which passes the limit of 5% that was set beforehand. Their deeper levels aren't checked.", "On 16 measured polarisabilities (of hydrides, halides, three metallocenes and OsO4), ωB97M-V is off by a mean of 0.31 Å³ (3.6%), which passes the limit of 6% that was set beforehand, as do its trends. It had no case like this one, so this counts as unchecked."], "doubts": ["Some of these results are doubtful; see the notes after them."], "vertical_ionisation_energy_eV": {"ωB97M-V": 9.01, "PBE0-D3(BJ)": 9.21, "r²SCAN-D4": 9.43, "B2GP-PLYP-D3(BJ)": 9.39, "CCSD(T)": 9.36}, "Hartree–Fock_orbitals_[binding_eV,kinetic_eV,electrons]": [[9.1, 42.6, 2, "moved to the ionisation energy"], [10.5, 61.9, 4], [11.2, 60.2, 4], [17.3, 51.9, 4], [18.6, 57.1, 2], [21.9, 66.0, 2], [40.7, 77.5, 2], [69.7, 63.4, 6], [119.5, 48.7, 2], [309.9, 436.2, 2], [561.6, 794.4, 2]], "BEB_cross_section_Å²": {"10 eV": 0.14, "12 eV": 0.754, "15 eV": 2.0, "20 eV": 3.81, "30 eV": 6.47, "50 eV": 8.65, "70 eV": 9.2, "100 eV": 9.11, "200 eV": 7.53, "500 eV": 4.6, "1000 eV": 2.83}, "its_peak": {"eV": 80, "Å²": 9.24}, "BEB_rate_coefficient_for_Maxwellian_electrons_m³_per_s": {"kT = 2 eV": {"value": 3.6e-16, "with_the_methods'_highest_and_lowest_ionisation_energies": [3.2e-16, 3.6e-16]}, "kT = 3 eV": {"value": 2.6e-15, "with_the_methods'_highest_and_lowest_ionisation_energies": [2.4e-15, 2.6e-15]}, "kT = 5 eV": {"value": 1.5e-14, "with_the_methods'_highest_and_lowest_ionisation_energies": [1.4e-14, 1.5e-14]}, "kT = 10 eV": {"value": 6.8e-14, "with_the_methods'_highest_and_lowest_ionisation_energies": [6.6e-14, 6.8e-14]}}, "on_G₀W₀'s_levels": {"G₀W₀_levels_[binding_eV,kinetic_eV,electrons,make-up]": [[8.9, 42.0, 2, "53% Pt 5d, 36% Pt 6s"], [9.1, 61.2, 4, "100% Pt 5d"], [10.4, 60.8, 4, "83% Pt 5d"], [15.9, 52.2, 4, "61% O 2p, 32% C 2p"], [16.7, 61.4, 2, "42% O 2p"], [19.3, 63.2, 2, "30% C 2s, 30% O 2p"], [34.8, 78.6, 2, "57% O 2s"], [62.4, 64.1, 6, "99% Pt 5p", "DFT's"], [108.1, 50.1, 2, "98% Pt 5s", "DFT's"], [283.3, 435.4, 2, "99% C 1s", "DFT's"], [525.0, 793.7, 2, "100% O 1s", "DFT's"]], "BEB_cross_section_Å²": {"10 eV": 0.341, "12 eV": 1.34, "15 eV": 2.79, "20 eV": 4.96, "30 eV": 7.91, "50 eV": 10.2, "70 eV": 10.7, "100 eV": 10.5, "200 eV": 8.56, "500 eV": 5.18, "1000 eV": 3.18}, "its_peak": {"eV": 76, "Å²": 10.7}, "BEB_rate_coefficient_for_Maxwellian_electrons_m³_per_s": {"kT = 2 eV": 5.9e-16, "kT = 3 eV": 3.8e-15, "kT = 5 eV": 2e-14, "kT = 10 eV": 8.6e-14}, "agreement": "Its first level, at 8.93 eV, is 2% below ωB97M-V's vertical ionisation energy without its spin–orbit shift. Its peak is 16% above that on Hartree–Fock's levels, and its rate at kT = 3 eV is 48% above theirs."}, "in_ωB97M-V": {"dipole_moment_D": 2.56, "mean_polarisability_Å³": 7.35}, "atoms_in_ωB97X-D3(BJ)_Å": "Pt 0.000 0.000 0.000; C -1.050 -1.411 -0.293; O -1.722 -2.315 -0.482", "notes_on_the_results": {"doubts": ["ωB97M-V is 0.35 eV from CCSD(T) for the vertical ionisation energy, so the main value is unsure."]}, "run_times": ["ωB97X-D3(BJ) relaxations of a neutral species, with its vibrations, and its single points in four functionals and with spin–orbit coupling, and its ions at that structure, its Hartree–Fock orbitals and its dipole in small fields, in PySCF (3 atoms): 280 s on 4 vCPUs (AMD EPYC).", "ωB97X-D3(BJ) single points of a neutral and its cation, with the neutral's Hartree–Fock orbitals and G0W0 levels, in PySCF (3 atoms): 18 s on 4 vCPUs (AMD EPYC)."]}